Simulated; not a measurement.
{"formula": "CaZnHf2N4", "space_group": "Cmcm", "property": "electric field gradients and quadrupole couplings", "method": {"name": "r²SCAN", "program": "dft", "known_error": "In our tests on 74 crystals, 83 quadrupole couplings of various elements lay typically 10% from the measured ones, and within 25% four times in five, though small ones can be far off."}, "notes": ["The gradients are for atoms at rest. Vzz is the tensor's principal value of largest size. A coupling is the size of eQVzz/h, for the isotope's tabulated quadrupole moment Q (Stone, IAEA, INDC(NDS)-0833, 2021). A site's number counts its element's sites in the structure's order.", "Spin–orbit coupling is left out, which can move the gradients at and beside Hf. In our tests it moved some heavy elements' by next to nothing, and Bi's in Bi₂Se₃ by over half."], "caution": "Some of these results are doubtful; see the notes after them.", "structure": {"cell": {"a": 3.261, "b": 10.864, "c": 11.288}, "sites": [["Ca", "4c", 0, 0.1016, 0.25], ["Zn", "4c", 0, 0.8375, 0.25], ["Hf", "8f", 0, 0.3669, 0.0507], ["N", "4a", 0, 0, 0], ["N", "4c", 0, 0.4402, 0.25], ["N", "8f", 0, 0.2608, 0.6049]], "relaxed_in": "r²SCAN", "starting_structure": "a calculated one from the Alexandria database"}, "values": {"sites": {"Ca": {"Vzz_1e21_V_per_m2": 2.53, "asymmetry": 0.04, "isotope": "43Ca", "quadrupole_coupling_size_MHz": 2.49, "highest_NQR_line_MHz": 0.534}, "Zn": {"Vzz_1e21_V_per_m2": -1.71, "asymmetry": 0.56, "isotope": "67Zn", "quadrupole_coupling_size_MHz": 5.05, "highest_NQR_line_MHz": 1.44}, "Hf": {"Vzz_1e21_V_per_m2": 8.06, "asymmetry": 0.0, "isotope": "177Hf", "quadrupole_coupling_size_MHz": 657, "highest_NQR_line_MHz": 141}, "N1": {"Vzz_1e21_V_per_m2": -1.71, "asymmetry": 0.33, "Vzz_axis": "at 46° to its shortest bond (to Hf)", "isotope": "14N", "quadrupole_coupling_size_MHz": 0.846, "highest_NQR_line_MHz": 0.705}, "N2": {"Vzz_1e21_V_per_m2": -1.8, "asymmetry": 0.64, "Vzz_axis": "along c", "isotope": "14N", "quadrupole_coupling_size_MHz": 0.89, "highest_NQR_line_MHz": 0.811}, "N3": {"Vzz_1e21_V_per_m2": -1.05, "asymmetry": 0.93, "Vzz_axis": "along a", "isotope": "14N", "quadrupole_coupling_size_MHz": 0.517, "highest_NQR_line_MHz": 0.507}}}, "ground_state": {"method": "r²SCAN", "program": "dft", "energy_above_hull_meV_per_atom": 57, "magnetic_order": "none"}, "notes_on_the_results": {"notes": ["By Löwdin's projections, N1's p orbital along the axis of Vzz holds 1.47 electrons, and the two across it 1.42 each on average; N2's p orbital along the axis of Vzz holds 1.54 electrons, and the two across it 1.50 each on average; N3's p orbital along the axis of Vzz holds 1.48 electrons, and the two across it 1.46 each on average. These counts move charge from anions to cations, so they compare only between sites with like neighbours, and to about 0.03 electron. In our tests an imbalance of under 0.2 electron followed the gradient poorly.", "Where the asymmetry is near 1, Vzz's sign and axis say little.", "The remaining notes are on the crystal's structure and ground state.", "At its size, the gap in r²SCAN is typically 20 to 40% too narrow, by our tests, and can be under half the real one."]}, "run_times": {"this_property": ["r²SCAN single point with electric field gradients (16 atoms, 192 k-points): 25 s on 4 vCPUs (AMD EPYC).", "r²SCAN single point (16 atoms, 192 k-points): 41 s on 4 vCPUs (AMD EPYC).", "Together these used 4.4 vCPU-minutes."]}}